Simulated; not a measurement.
{"formula": "RbCl", "space_group": "Fm-3m", "property": "the electronic and static permittivities, Born charges and optical vibrations at Γ", "method": {"name": "the dielectric response, starting from the crystal as relaxed in PBE", "program": "our DFT code", "run_in": "PBE", "as_run": ["Our DFT code calculated the response to a field and the vibrations at Γ by perturbation theory in PBE, for the relaxed crystal."], "by_quantity": ["birefringence: PBE, of the electrons alone, at long wavelengths; in size", "refractive index: PBE, of the electrons alone, at long wavelengths"], "in_general": "Perturbation theory gives the electronic permittivity and, except in most magnets, the Born charges. Where it can't take the ground state's functional, another stands in. Harmonic vibrations give the ions' part. Against measurements, r²SCAN's electronic permittivity was typically 5% off (HSE06's 2%), at worst 31% high or 66% low, and the top frequency 3%. Across 120 crystals, r²SCAN's static permittivity was typically 4% off below 20, and 21% above. Our DFT code gives the electrons' response and force constants. A repeat uses VASP. Our own scripts take slopes where runs give only forces or Berry phases, impose symmetry and sum rules, find the modes, and apply Gonze and Lee's formulas."}, "notes": ["Our DFT code calculated the response to a field and the vibrations at Γ by perturbation theory in PBE, for the relaxed crystal."], "structure": {"cell": {"a": 6.699}, "sites": [["Rb", "4a", 0, 0, 0], ["Cl", "4b", 0.5, 0.5, 0.5]], "relaxed_in": "PBE", "starting_structure": "a measured one from the Crystallography Open Database"}, "values": {"electronic_permittivity": 2.28, "static_permittivity": 5.7, "refractive_index": 1.51, "birefringence": 0, "lowest_optical_vibration_at_Γ_in_cm⁻¹": 102, "highest_vibration_at_Γ_without_the_longitudinal_shift_in_cm⁻¹": 102, "highest_vibration_at_Γ_with_the_longitudinal_shift_in_cm⁻¹": 161}, "notes_on_the_results": {"notes": ["Electronic permittivity ε∞, with the ions held: 2.28. Well below the gap and above the vibrations, the mean gives a refractive index of 1.510.", "Born charges in e, as means over directions: Rb +1.17, Cl −1.17.", "Static permittivity, with the ions free and the cell held: 5.72. The ions' part comes from the vibration at 102 cm⁻¹, whose kinetic energy is 71% Cl and 29% Rb.", "Optical vibrations at Γ, without the longitudinal shift, in cm⁻¹: 102* (×3). Those marked * are infrared-active. With the field that a long polar wave brings, the highest frequency in any direction is 161 cm⁻¹."]}, "run_times": {"this_calculation": ["Our DFT code, PBE DFPT Γ-point phonons, permittivity and Born charges with their ground state (2 atoms, 5×5×5 k-mesh): 3 s on 4 vCPUs (Intel Xeon)."]}}